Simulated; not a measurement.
{"formula": "PrWN3", "space_group": "R3c", "property": "band gap", "method": {"name": "HSE06, without phonons or spin–orbit coupling, but for the values that name the coupling", "program": "our DFT code", "known_error": "In our tests on six semiconductors with 4f electrons in the core, HSE06's gap was narrower than the measured one, mostly an edge of absorption, by 0.35 eV on average and by up to 0.6."}, "notes": ["HSE06's band edges were sought on its k-mesh, at points where the ground state's bands lie at or near their edges, and where its own levels pointed to a narrower gap. So a place that symmetry doesn't fix is usually taken from those bands, and is only rough.", "Real 4f levels can lie within the gap, and absorb light below it.", "Coordinates of k are in the reciprocal axes of the conventional cell.", "The remaining notes are on the crystal's structure and ground state.", "Pr is calculated as trivalent, with its 4f electrons held in the core, so their moment and levels are left out. Its PAW file is pslibrary's, regenerated with an added f projector that was set by agreement with VASP.", "The ground state's values with spin–orbit coupling are our DFT code's without it, plus the changes that VASP finds in r²SCAN, since our DFT code can't add it with our PAW files that hold 4f electrons in the core."], "caution": "The crystal's structure or ground state is in some doubt; see the notes after the results.", "structure": {"cell": {"a": 5.666, "c": 13.835}, "sites": [["Pr", "6a", 0, 0, 0], ["W", "6a", 0, 0, 0.2477], ["N", "18b", 0.0004, 0.4436, 0.0184]], "relaxed_in": "r²SCAN", "starting_structure": "a calculated one, made by putting other elements into a structure from the Materials Project or the Crystallography Open Database and relaxing it with the learned potential PET-OMat"}, "values": {"band_gap_eV": 2.17, "gap_type": "indirect", "valence_top_at": "zone-boundary point k = (0, 0.5, 1)", "conduction_bottom_at": "near k = (0.1, 0.1, 0.01)", "least_direct_gap_eV": 2.38, "least_direct_gap_at": "near k = (0.1, 0.1, 0.01)", "band_gap_with_spin_orbit_eV": 1.99, "least_direct_gap_with_spin_orbit_eV": 2.23}, "ground_state": {"method": "r²SCAN", "program": "our DFT code", "energy_above_hull_meV_per_atom": 0, "band_gap_eV": 1.61, "band_gap_with_spin_orbit_eV": 1.42, "magnetic_order_without_4f_moments": "none"}, "notes_on_the_results": {"notes": ["The gap with spin–orbit coupling is HSE06's, less the 0.18 eV that the coupling takes from the gap in VASP's r²SCAN on this structure. That is only an estimate, and may be too wide, since VASP's band edges weren't searched for. The least direct gap with it is estimated in the same way. The coupling can't be added in our DFT code, since our PAW files with 4f electrons in the core are only scalar-relativistic.", "The remaining notes are on the crystal's structure and ground state.", "Learned potentials relaxed some other structures of this formula and put them higher, and DFT didn't calculate them, so one may still be lower.", "The ground state's band edges weren't searched for again with spin–orbit coupling, so its gap with that may be too wide."]}, "run_times": {"this_property": ["Our DFT code, HSE06 single point with band energies (10 atoms, 4×4×4 k-mesh, bands at 4 k-points): 24 s on 16 vCPUs (AMD EPYC)."]}}